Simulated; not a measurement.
{"formula": "C2H6MnO6P2", "space_group": "P-1", "property": "band gap and magnetic moments under pressure", "method": {"name": "r²SCAN+rVV10, from cells of slightly less and more volume with the shape and atoms relaxed, at 0 K", "program": "dft", "known_error": "In our tests of r²SCAN on nine mostly stiff crystals without moments, the gap's dE/d ln V was on average 1.0 eV from the measured one and its dE/dP 7 meV per GPa, though a soft crystal's error per GPa can be many times that, and those tests say nothing of a magnet's slopes."}, "notes": ["The remaining notes are on the crystal's structure and ground state.", "Without a U, the gap in r²SCAN+rVV10 of a compound with moments on an open d shell can be several times too narrow.", "r²SCAN+rVV10 can choose the wrong magnetic order, or give one to a crystal that really has none."], "caution": "Some of these results are doubtful; see the notes after them.", "values": {"gap_slope_with_pressure_meV_per_GPa": -42.5, "gap_slope_with_log_volume_eV": 2.39, "least_direct_gap_slope_with_log_volume_eV": 0.88, "log_moment_slope_with_log_volume": 0.0, "hydrostatic_bulk_modulus_GPa": 56.1}, "structure": {"cell": {"a": 5.456, "b": 7.652, "c": 8.038, "alpha": 83.28, "beta": 75.62, "gamma": 80.56}, "sites": [["Mn", "2i", 0.2024, 0.2969, 0.4927], ["H", "2i", 0.0278, 0.8511, 0.7262], ["H", "2i", 0.1822, 0.3319, 0.9415], ["H", "2i", 0.2572, 0.4998, 0.0473], ["H", "2i", 0.2164, 0.9824, 0.0215], ["H", "2i", 0.2905, 0.6396, 0.3231], ["H", "2i", 0.4647, 0.8053, -0.0035], ["C", "2i", 0.1426, 0.4737, 0.9612], ["C", "2i", 0.4061, 0.9367, 0.0457], ["P", "2i", 0.2437, 0.588, 0.7525], ["P", "2i", 0.3664, 0.9111, 0.2758], ["O", "2i", 0.0916, 0.537, 0.6347], ["O", "2i", 0.1756, 0.7924, 0.7757], ["O", "2i", 0.1836, 0.7603, 0.333], ["O", "2i", 0.2145, 0.0809, 0.3486], ["O", "2i", 0.3854, 0.1563, 0.6745], ["O", "2i", 0.4667, 0.4503, 0.3085]], "relaxed_in": "r²SCAN+rVV10", "starting_structure": "a measured one from the Crystallography Open Database"}, "ground_state": {"method": "r²SCAN+rVV10", "program": "dft", "energy_above_hull_meV_per_atom": 34, "band_gap_eV": 3.79, "magnetic_order": "ferromagnetic", "kind_of_order_is_decided_in_this_method": false}, "notes_on_the_results": {"notes": ["With 2% less and more volume (steps of 0.02 in ln V), and the shape and atoms relaxed, in the same magnetic order, the pressure changes by +1.20 and −1.05 GPa, which is a bulk modulus of 56.1 GPa. Each 1% of volume changes a by 0.39%, b by 0.40% and c by 0.33%, and the angles too.", "The r²SCAN+rVV10 gap changes by −50 meV when squeezed and by +46 meV when stretched, so dE/d ln V is 2.39 eV and dE/dP is −42.5 meV per GPa.", "The least direct gap changes by −19 meV when squeezed and by +16 meV when stretched, so its dE/d ln V is 0.88 eV and its dE/dP is −15.6 meV per GPa.", "The integral of the spin density's size, which is 0.29 μB per atom, changes by −0.01% when squeezed and by +0.01% when stretched, so d ln m/d ln V is 0.00. The net moment doesn't change.", "A slope of under 1 eV in the volume is within the method's error, so even its sign is unsure.", "The remaining notes are on the crystal's structure and ground state.", "The magnetic order is undecided, since the lowest states are too close to rank with confidence.", "The gap depends on the order: in r²SCAN+rVV10 and on the same k-points, another state, with opposed spins and no net moment, has a gap that is 0.14 eV wider."]}, "run_times": {"this_property": ["r²SCAN+rVV10 relaxation in a fixed cell, 11 runs (34 atoms, 144 k-points, spin-polarised): from 52 s (4 steps) to 2.0 min (7 steps) on 16 vCPUs (AMD EPYC), summing to 15 min.", "r²SCAN+rVV10 single point with band energies, 3 runs (34 atoms, 144 k-points, spin-polarised): from 36 s (bands at 71 k-points) to 44 s (bands at 70 k-points) on 16 vCPUs (AMD EPYC), summing to 2.0 min.", "Together these used 4.6 vCPU-hours."]}}